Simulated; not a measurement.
{"material": "amorphous SiO₂/largely crystalline HfO₂ with an oxide layer of 75% Be and 25% Ce", "family": "dipole layers between amorphous silica and largely crystalline hafnia", "design": {"dopant": "Be", "codopant": "Ce", "share": 25}, "added_cations_1e14_per_cm2": {"Be": 5.44, "Ce": 1.81}, "method": "Learned potentials made this structure. NEP89 quenched the two films, and PET-MAD relaxed them, and then, with every mass set to 25 u, melted the middle of the stack at 5000 K, held it at 3200 K for 4.5 ps, cooled it to 1400 K in 9 ps and then to 100 K, and relaxed it. r²SCAN at 500 eV (PAW, Γ point, dipole correction) then relaxed it for up to 12 steps, towards 0.12 eV/Å. Atoms tagged 0 stayed where the potentials put them, and those tagged 2 moved as one body. The undoped stacks' and crystalline oxides' values were calculated beforehand in the DFT code, with the same PAW files. A threshold shift is the vacuum step of a blank, which is the same stack with a layer of HfO₂, less this stack's.", "check_against_measurements": "This method missed its check: for six elements, differences between mean shifts were 0.32 V off, where 0.25 was allowed and predicting no change gives 0.44. That supports a large change's direction, and not its size. The other quantities are unchecked. No measured shift was compared for Be. No measured shift was compared for Ce.", "limits": "There is no silicon channel, gate metal or fixed charge, and the layer was put at the interface by hand. The potentials have no explicit long-range electrostatics. PET-MAD's energies favour large dipoles more than r²SCAN's do, so it probably exaggerates differences between layers. The slab's free faces can set its gap. The melt's height is fixed by an assumed volume for each oxide, which the added thickness mostly repeats.", "note": "This is one small glass. Its step scatters from glass to glass by 0.6 to 1.2 V, depending on the layer, so only the mean of many is a prediction. A state's shares are as the DFT code divides it among the atoms, and another division would give other shares.", "zero_of_the_shifts": "The blank only adds HfO₂ to HfO₂, which should shift nothing, yet its vacuum step lies 0.26 ± 0.05 V from that of the stack with no layer, for an unknown cause. So the zero of these shifts is unsure by about that much, and those from the blank were mostly more negative than the measured ones. This layer's mean shift is negative from the blank and positive from the stack with no layer, so the calculation doesn't show which way it moves a threshold.", "threshold_shift_of_all_cells_V": {"mean": -0.1, "standard_error": 0.067, "cells": 124, "mean_from_the_stack_with_no_layer": 0.153}, "r2SCAN": {"vacuum_step_hafnia_less_silica_eV": -0.917, "slab_gap_eV": 1.185, "highest_filled_state_shares": {"O": 0.94, "Si": 0.01, "Hf": 0.0, "Be": 0.04, "Ce": 0.0}, "lowest_empty_state_shares": {"O": 0.04, "Si": 0.0, "Hf": 0.0, "Be": 0.0, "Ce": 0.95}, "threshold_shift_V": -0.058, "largest_force_left_eV_per_angstrom": 0.084, "dopants": {"Be": {"effective_coordination_number": 3.17, "oxygen_bond_angstrom": 1.574, "share_of_its_oxygens_on_Si": 0.71, "share_of_its_oxygens_on_Hf": 0.41}, "Ce": {"effective_coordination_number": 4.59, "oxygen_bond_angstrom": 2.216, "share_of_its_oxygens_on_Si": 0.44, "share_of_its_oxygens_on_Hf": 0.67}}, "Si_O_Si_bridges": 39, "oxygens_on_one_Si": 18, "O_O_bonds": 0}, "structure_from_the_learned_potentials": {"cell_angstrom": [10.5, 10.5, 28.0], "elements": "O O O O O O Si O Si Si Si O O O O O Si Si Si O O O O O O Si Si Si O O O Si O O O O Si O O O O Si O O O O Si Si O O Si Si O O Si O O O O O Si Si Si Si O O O Si O O O Si O O Hf O O Hf O Hf O O O Hf O Hf O O O O Hf O Hf Hf Hf Hf O O O O O O Hf O O O Hf O Hf O O O O Hf O O Hf Hf O O O Hf O O Hf O Hf O O O Hf Hf O O O Hf Hf O O O O Hf O O Be O O O Ce Be Be O O Be O Ce Be Be O O O O", "tags": "101110011011010001010010011000100001011110010000100011110011111001010101211122122221221112212111211211222111121122221212211221122111221221112221111111111111111111", "positions_angstrom": [[8.194, 2.707, 9.833], [5.072, 6.774, 6.484], [5.99, 5.565, 9.52], [8.166, 4.737, 11.683], [0.859, 8.755, 11.99], [7.881, 7.636, 6.147], [1.552, 8.604, 6.489], [3.674, 6.074, 10.697], [4.434, 5.104, 9.673], [4.148, 9.952, 6.322], [7.856, 0.223, 11.652], [4.152, 7.449, 12.882], [2.979, 3.093, 6.391], [3.853, 2.079, 12.526], [3.766, 5.393, 8.214], [9.77, 1.144, 8.579], [4.413, 2.364, 6.623], [4.049, 7.496, 11.303], [8.202, 1.289, 8.982], [4.291, 3.723, 10.519], [1.189, 4.68, 7.973], [5.832, 3.13, 6.315], [3.73, 10.076, 13.12], [2.469, 7.542, 7.354], [9.342, 5.638, 5.426], [1.331, 8.299, 10.495], [3.231, 0.68, 11.978], [9.357, 4.074, 5.872], [6.7, 7.83, 8.338], [0.802, 9.751, 7.353], [0.951, 6.885, 9.799], [0.252, 5.694, 8.834], [4.373, 0.968, 5.774], [9.897, 6.681, 7.834], [2.63, 5.498, 5.891], [8.043, 7.037, 10.448], [3.447, 0.871, 8.776], [9.012, 10.085, 16.849], [0.723, 9.719, 9.854], [7.014, 9.528, 12.291], [9.86, 6.777, 12.366], [7.42, 2.819, 6.595], [1.883, 1.278, 8.593], [2.693, 4.345, 12.77], [0.444, 3.66, 5.784], [4.423, 2.023, 8.211], [1.805, 4.212, 6.516], [0.62, 0.262, 8.592], [9.451, 0.142, 11.885], [3.784, 10.035, 7.914], [9.432, 7.019, 6.293], [6.34, 7.835, 6.761], [2.954, 8.463, 10.601], [9.836, 4.777, 9.733], [6.623, 7.044, 9.727], [1.27, 8.241, 18.671], [8.34, 2.939, 5.186], [7.462, 1.465, 7.528], [5.624, 7.823, 10.831], [3.673, 0.585, 10.386], [4.049, 3.652, 12.168], [8.407, 6.338, 11.917], [6.031, 4.226, 14.449], [3.541, 6.37, 6.939], [8.438, 3.956, 7.27], [7.608, 0.187, 9.974], [2.795, 9.296, 5.617], [9.046, 3.76, 10.72], [5.598, 9.187, 6.197], [8.453, 1.084, 14.812], [0.24, 7.899, 5.75], [9.203, 10.198, 15.242], [7.715, 3.03, 20.795], [4.118, 6.493, 17.078], [4.904, 8.445, 17.089], [7.311, 6.968, 12.943], [7.714, 10.031, 20.796], [3.876, 1.276, 21.293], [10.2, 3.096, 11.653], [1.211, 6.525, 22.388], [7.758, 1.278, 22.753], [10.243, 6.527, 20.994], [10.242, 3.027, 20.996], [7.817, 3.198, 18.578], [2.505, 4.776, 22.764], [1.211, 3.025, 22.388], [1.585, 6.09, 16.79], [6.437, 5.043, 18.481], [8.568, 1.351, 19.114], [7.758, 4.778, 22.751], [6.465, 3.025, 22.382], [3.872, 8.194, 19.032], [9.128, 4.776, 21.28], [2.07, 2.753, 18.731], [4.785, 4.422, 17.546], [7.967, 10.048, 18.49], [0.065, 1.276, 22.808], [10.008, 6.453, 14.92], [8.677, 8.294, 19.171], [5.319, 1.275, 22.814], [7.263, 1.555, 12.338], [5.005, 0.903, 15.347], [1.211, 10.025, 22.388], [0.064, 4.777, 22.81], [2.465, 6.529, 20.806], [6.002, 2.66, 17.81], [2.473, 6.681, 18.526], [8.956, 6.099, 17.038], [4.693, 1.172, 17.236], [10.241, 10.026, 20.997], [0.732, 3.923, 17.969], [3.662, 1.174, 19.208], [4.989, 10.026, 21.001], [6.465, 6.525, 22.382], [2.506, 1.279, 22.765], [5.318, 8.275, 22.813], [8.058, 6.952, 15.394], [9.128, 1.276, 21.281], [1.083, 1.06, 18.554], [2.463, 3.03, 20.805], [7.716, 6.53, 20.795], [7.858, 6.483, 18.634], [4.54, 8.76, 15.112], [2.506, 8.278, 22.762], [3.878, 8.276, 21.291], [6.84, 7.618, 17.059], [0.126, 8.061, 13.8], [5.318, 4.776, 22.813], [7.757, 8.277, 22.75], [8.894, 4.802, 19.241], [2.218, 9.977, 18.746], [10.403, 4.697, 16.336], [0.064, 8.275, 22.81], [4.989, 3.026, 21.001], [6.93, 5.448, 14.958], [6.465, 10.025, 22.383], [9.129, 8.276, 21.28], [0.194, 9.995, 14.64], [7.012, 2.957, 14.638], [6.054, 10.108, 17.868], [4.99, 6.525, 20.999], [3.876, 4.775, 21.292], [2.463, 10.032, 20.806], [3.457, 4.776, 19.081], [7.36, 1.693, 13.803], [1.602, 0.844, 12.103], [8.726, 3.309, 16.836], [4.74, 4.35, 15.48], [2.838, 5.79, 14.932], [0.409, 10.335, 11.737], [6.583, 8.145, 12.275], [9.796, 3.413, 14.667], [3.446, 9.988, 17.164], [8.521, 2.718, 15.369], [5.339, 4.255, 12.97], [0.868, 2.903, 13.328], [4.559, 10.256, 14.51], [3.492, 8.5, 13.827], [2.078, 7.755, 14.293], [1.572, 4.164, 15.118], [8.6, 8.765, 14.637], [3.431, 2.837, 17.237]]}, "structure_after_r2SCAN": {"cell_angstrom": [10.5, 10.5, 28.0], "elements": "O O O O O O Si O Si Si Si O O O O O Si Si Si O O O O O O Si Si Si O O O Si O O O O Si O O O O Si O O O O Si Si O O Si Si O O Si O O O O O Si Si Si Si O O O Si O O O Si O O Hf O O Hf O Hf O O O Hf O Hf O O O O Hf O Hf Hf Hf Hf O O O O O O Hf O O O Hf O Hf O O O O Hf O O Hf Hf O O O Hf O O Hf O Hf O O O Hf Hf O O O Hf Hf O O O O Hf O O Be O O O Ce Be Be O O Be O Ce Be Be O O O O", "tags": "101110011011010001010010011000100001011110010000100011110011111001010101211122122221221112212111211211222111121122221212211221122111221221112221111111111111111111", "positions_angstrom": [[8.156, 2.708, 9.798], [5.072, 6.774, 6.484], [5.97, 5.481, 9.492], [8.175, 4.674, 11.68], [0.878, 8.706, 11.953], [7.881, 7.636, 6.147], [1.552, 8.604, 6.489], [3.648, 5.997, 10.674], [4.407, 5.033, 9.649], [4.148, 9.952, 6.322], [7.786, 0.128, 11.582], [4.067, 7.367, 12.815], [2.979, 3.093, 6.391], [3.684, 2.041, 12.504], [3.766, 5.393, 8.214], [9.77, 1.144, 8.579], [4.413, 2.364, 6.623], [4.014, 7.433, 11.239], [8.202, 1.289, 8.982], [4.168, 3.632, 10.431], [1.189, 4.68, 7.973], [5.832, 3.13, 6.315], [3.619, 9.993, 13.018], [2.469, 7.542, 7.354], [9.342, 5.638, 5.426], [1.335, 8.272, 10.458], [3.135, 0.624, 11.921], [9.357, 4.074, 5.872], [6.7, 7.83, 8.338], [0.802, 9.751, 7.353], [0.967, 6.862, 9.773], [0.252, 5.694, 8.834], [4.373, 0.968, 5.774], [9.897, 6.681, 7.834], [2.63, 5.498, 5.891], [8.016, 6.952, 10.382], [3.447, 0.871, 8.776], [8.783, 9.963, 16.711], [0.702, 9.701, 9.846], [6.864, 9.48, 12.202], [9.844, 6.771, 12.233], [7.42, 2.819, 6.595], [1.883, 1.278, 8.593], [2.551, 4.296, 12.647], [0.444, 3.66, 5.784], [4.423, 2.023, 8.211], [1.805, 4.212, 6.516], [0.62, 0.262, 8.592], [9.367, -0.052, 11.86], [3.784, 10.035, 7.914], [9.432, 7.019, 6.293], [6.34, 7.835, 6.761], [2.96, 8.419, 10.506], [9.833, 4.771, 9.726], [6.594, 6.966, 9.679], [1.006, 8.094, 18.406], [8.34, 2.939, 5.186], [7.462, 1.465, 7.528], [5.592, 7.73, 10.784], [3.66, 0.554, 10.368], [3.906, 3.593, 12.069], [8.394, 6.282, 11.848], [5.875, 4.136, 14.3], [3.541, 6.37, 6.939], [8.438, 3.956, 7.27], [7.607, 0.135, 9.906], [2.795, 9.296, 5.617], [9.042, 3.727, 10.681], [5.598, 9.187, 6.197], [8.306, 1.002, 14.68], [0.24, 7.899, 5.75], [9.053, 10.123, 15.129], [7.386, 2.868, 20.556], [3.88, 6.337, 16.859], [4.676, 8.311, 16.931], [7.282, 6.914, 12.868], [7.385, 9.87, 20.557], [3.547, 1.115, 21.054], [10.192, 2.985, 11.547], [0.882, 6.364, 22.149], [7.429, 1.117, 22.514], [9.914, 6.366, 20.755], [9.913, 2.866, 20.757], [7.566, 3.04, 18.354], [2.176, 4.614, 22.525], [0.882, 2.864, 22.149], [1.379, 6.015, 16.525], [6.198, 4.896, 18.235], [8.287, 1.193, 18.892], [7.429, 4.616, 22.512], [6.136, 2.863, 22.143], [3.585, 8.039, 18.81], [8.799, 4.615, 21.041], [1.806, 2.624, 18.486], [4.542, 4.264, 17.354], [7.684, 9.882, 18.31], [-0.264, 1.114, 22.569], [9.833, 6.392, 14.744], [8.418, 8.132, 18.952], [4.99, 1.113, 22.574], [7.209, 1.491, 12.205], [4.875, 0.828, 15.169], [0.882, 9.863, 22.149], [-0.265, 4.615, 22.571], [2.136, 6.368, 20.567], [5.746, 2.512, 17.603], [2.196, 6.534, 18.312], [8.742, 5.986, 16.821], [4.439, 1.034, 17.043], [9.912, 9.864, 20.758], [0.545, 3.912, 17.776], [3.358, 1.022, 18.97], [4.66, 9.864, 20.762], [6.136, 6.363, 22.142], [2.177, 1.118, 22.526], [4.989, 8.113, 22.574], [7.866, 6.898, 15.198], [8.799, 1.115, 21.042], [0.817, 0.942, 18.23], [2.134, 2.869, 20.566], [7.387, 6.368, 20.556], [7.618, 6.325, 18.405], [4.449, 8.666, 14.964], [2.177, 8.116, 22.523], [3.549, 8.114, 21.052], [6.623, 7.512, 16.867], [0.023, 8.032, 13.72], [4.989, 4.614, 22.574], [7.428, 8.116, 22.511], [8.633, 4.643, 19.005], [1.924, 9.847, 18.485], [10.186, 4.623, 16.124], [-0.265, 8.113, 22.571], [4.66, 2.864, 20.762], [6.723, 5.385, 14.813], [6.136, 9.863, 22.144], [8.8, 8.114, 21.041], [0.076, 9.948, 14.604], [6.863, 2.878, 14.48], [5.777, 9.965, 17.694], [4.661, 6.363, 20.76], [3.547, 4.614, 21.053], [2.134, 9.87, 20.567], [3.2, 4.618, 18.861], [7.225, 1.607, 13.67], [1.508, 0.772, 12.0], [8.545, 3.198, 16.648], [4.552, 4.21, 15.285], [2.693, 5.709, 14.774], [0.338, 10.239, 11.633], [6.529, 8.075, 12.194], [9.632, 3.329, 14.472], [3.2, 9.839, 16.929], [8.365, 2.625, 15.194], [5.22, 4.204, 12.807], [0.805, 2.77, 13.262], [4.477, 10.151, 14.37], [3.383, 8.423, 13.731], [1.972, 7.698, 14.206], [1.411, 4.059, 14.96], [8.468, 8.713, 14.474], [3.175, 2.692, 16.997]]}, "run_times": ["melt and quench of 2 cells with the learned potential PET-MAD, 64 runs (162 atoms): 1,854 to 4,591 s each on 4 vCPUs (AMD EPYC, Intel Xeon).", "r²SCAN relaxation, 128 runs (162 atoms): 320 to 6,192 s each on 16 vCPUs (AMD EPYC, Intel Xeon).", "HSE06 single point, 4 runs (162 atoms): 455 to 1,738 s each on 16 vCPUs (AMD EPYC, Intel Xeon)."]}